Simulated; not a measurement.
{"formula": "YRu4B4", "space_group": "I4_1/acd", "property": "orbital make-up of the electronic states", "method": {"name": "r²SCAN, with Löwdin's projections of the states", "program": "our DFT code", "known_error": "In our tests on 61 crystals, our DFT code and VASP agreed within 0.05 eV on a centre and 1 point on a share nine times in ten, but another choice of orbitals often changes a share by 10 to 60% of itself, and typically moves a centre by 0.1 eV, or by 0.3 for an early metal's d and 0.7 for a metal's p."}, "notes": ["Our DFT code projects the states on free atoms' orbitals, made orthogonal by Löwdin's method, and our own script averages over energy, so counts and shares are approximate.", "A shell's centre is the mean energy of the middle 80% of its filled states, over all its element's atoms, and its marks are the means around their 10% and 90% points. Its count includes its share of the bonds, so a formally empty shell has one too.", "Energies are from the Fermi level, and states are counted down to −12 eV, or −17 for Y 4d and B 2p. A shell may have gaps between its marks, so its centre is a mean and needn't be a level. Weight in a distant band can pull a mark far out, and the centre too.", "Densities of states are of both spins, and are converged to about 5%, except beside narrow peaks and in dips. Those at the Fermi level are averaged over about 0.1 eV, so beside a steep edge they take in its tail.", "The rest of the states lies in shells that aren't named, such as most elements' outer s, or in no orbital, as between the atoms. Most metals' empty p shells aren't projected on, so their neighbours' counts and shares take in part of that weight.", "The d shell of Y is wide enough to take in part of the neighbours' states, so its weight in the filled states and at the Fermi level can be too high."], "structure": {"origin_choice": 2, "cell": {"a": 7.447, "c": 14.992}, "sites": [["Y", "8b", 0, 0.25, 0.125], ["Ru", "32g", 0.1153, 0.102, 0.4366], ["B", "32g", 0.1413, 0.0829, 0.2937]], "relaxed_in": "r²SCAN", "starting_structure": "a measured one from the Crystallography Open Database"}, "values": {"filled_shells": {"Y 4d": {"electrons_per_atom": 1.9, "centre_eV": -2.89, "lower_mark_eV": -8.0, "upper_mark_eV": -0.3}, "Ru 4d": {"electrons_per_atom": 7.2, "centre_eV": -2.82, "lower_mark_eV": -6.0, "upper_mark_eV": -0.5}, "B 2p": {"electrons_per_atom": 2.4, "centre_eV": -4.22, "lower_mark_eV": -7.3, "upper_mark_eV": -1.4}}, "states_at_the_fermi_level_per_eV_per_atom": 0.77, "mean_states_per_eV_per_atom_in_ranges_from_the_fermi_level": {"−1.5 to 0 eV": 0.8, "−0.3 to 0 eV": 0.94, "0 to 0.3 eV": 0.37, "0 to 1.5 eV": 0.27}, "shares_at_the_fermi_level_percent": {"Ru 4d": 73, "B 2p": 13, "Y 4d": 8, "the rest": 6}, "states_at_the_fermi_level_per_eV_per_atom_of_its_element": {"Y 4d": 0.55, "Ru 4d": 1.26, "B 2p": 0.22}}, "ground_state": {"method": "r²SCAN", "program": "our DFT code", "energy_above_hull_meV_per_atom": 0, "magnetic_order": "none"}, "notes_on_the_results": {"notes": ["Within 1.5 eV of the Fermi level the density of states, per eV and atom and averaged over about 0.1 eV, is highest (0.96) at −0.20 eV. Within 1.5 eV of the Fermi level it is lowest (0.021) at +0.45 eV."]}, "run_times": {"this_property": ["Our DFT code, r²SCAN single point with density of states (36 atoms, 6×6×6 k-mesh, 10×10×10 k-mesh for the density of states): 79 s on 16 vCPUs (AMD EPYC)."]}}